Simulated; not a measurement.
{"formula": "LaLuO3", "space_group": "Pnma", "property": "point defect", "of": {"defect": "F on O's site", "site": ["O", "4c", 0.4498, 0.25, 0.62]}, "method": {"name": "r²SCAN supercell at one k-point, searched from several starting structures in PBEsol, corrected for its size, and set against HSE06's band edges", "program": "VASP 6.6.1, with our DFT code for the band edges and the permittivity, and pydefect 0.10.1 for the correction", "known_error": "Twenty donors' levels were 0.15 eV from measured ones on average, but the seven deeper than 0.1 eV were 0.4 off and the worst 1.4; formation energies were 0.5 eV off for Schottky and Frenkel pairs, nearly all in halides, and a like calculation of neutral oxygen vacancies was 0.8 eV off."}, "notes": ["A charge more negative than −1 would be unusual for this defect, and isn't counted. Its last electrons may be trapped on the host's atoms beside it. Whether a charge more negative than −1 is stable isn't known, since that turns on an energy that this method can't give.", "The remaining notes are on the crystal's structure and ground state.", "The gap in r²SCAN is typically 20 to 30% too narrow, by our tests."], "caution": "Some of these results are doubtful; see the notes after them.", "structure": {"cell": {"a": 6.009, "b": 8.373, "c": 5.818}, "sites": [["La", "4c", 0.0491, 0.25, 0.4856], ["Lu", "4a", 0, 0, 0], ["O", "4c", 0.4498, 0.25, 0.62], ["O", "8d", 0.1963, 0.5637, 0.6947]], "relaxed_in": "r²SCAN", "starting_structure": "a calculated one from the Materials Project"}, "values": {"host_band_gap_eV": 6.36, "stable_charges": [1, -1], "further_charges_may_be_stable": true, "transition_levels": [{"charges": "+1/-1", "above_valence_band_eV": 5.3, "below_conduction_band_eV": 1.06}], "formation_energy_with_fermi_level_at_valence_band_top_eV": {"+1": -3.75, "0": 1.84, "-1": 6.86}, "formation_energy_with_fermi_level_in_mid_gap_eV": -0.57, "growth_for_these_energies": {"favours_the_defect": "most", "chemical_potentials_from_elements_at_0_K_eV": {"F": -6.3, "O": -6.18}, "in_equilibrium_with": ["elemental La", "solid Lu₂O₃ from the Materials Project", "solid LaOF from the Materials Project"]}, "capture_of_a_carrier": {"charge_before": -1, "captures": "hole", "zero_phonon_line_eV": 5.02, "relaxation_energy_eV": 1.17, "mean_phonon_energy_meV": 37, "huang_rhys_factor": 31.9, "classical_barrier_to_nonradiative_capture_eV": 3.18, "emission_peak_if_radiative_eV": 3.85, "emission_width_at_300_K_eV": 0.62}}, "ground_state": {"method": "r²SCAN", "program": "our DFT code", "energy_above_hull_meV_per_atom": 0, "magnetic_order": "none"}, "notes_on_the_results": {"notes": ["Charges from +1 to −3 were calculated, in a supercell of 80 atoms whose images lie 11.6 Å apart. There, at one mean-value k-point, away from Γ, VASP relaxed 21 defect structures with PBEsol, and then, with r²SCAN, the best at each charge that the defect held. A relaxation stops, often at its first step in the second functional, once it is predicted to gain under 4 meV more in the first or 8 meV in the second, and that gain is counted. One that runs out of steps may have up to 50 meV left. The size correction (after Kumagai and Oba) uses a static permittivity of 27 to 39 by axis. Of two sites it is on the one that is lowest at a charge of +1, by 0.05 eV in PBEsol. Its other charges were started only there, and on another site its levels may differ.", "Aligned by the mean electrostatic potential, HSE06's valence-band top lies 0.96 eV below r²SCAN's, and its conduction-band bottom 0.70 eV above r²SCAN's, whose gap is 4.70 eV with the supercell's settings. Unless it is said below, a deep level stays put while those edges move, so its depth changes by that edge's shift.", "The level (+1/−1) takes more than one electron at once (negative U), and there the charge 0 lies 0.29 eV higher.", "At a charge of +1, it has 2 Lu at 2.34 Å and 2 La at 2.51 to 2.65 Å, where O had 2 Lu at 2.23 Å and 2 La at 2.37 to 2.53 Å. At a charge of −1, it has 2 Lu at 2.32 to 2.38 Å, 2 La at 2.38 to 2.46 Å and 3 O at 2.40 to 2.66 Å, where O had 2 Lu at 2.23 Å and 2 La at 2.37 to 2.53 Å (of which 1 Lu is now 3.59 Å away), and lies 1.5 Å off the site. At a charge of −2, with one unpaired electron and 57% of the atoms' spin on two La and one Lu, it has 2 Lu at 2.30 to 2.42 Å, 2 La at 2.38 to 2.46 Å and 3 O at 2.42 to 2.66 Å, where O had 2 Lu at 2.23 Å and 2 La at 2.37 to 2.53 Å (of which 1 Lu is now 3.46 Å away), and lies 1.5 Å off the site. At a charge of −3, it has 2 Lu at 2.30 to 2.47 Å, 2 La at 2.36 to 2.45 Å and 3 O at 2.44 to 2.67 Å, where O had 2 Lu at 2.23 Å and 2 La at 2.37 to 2.53 Å (of which 1 Lu is now 3.29 Å away), and lies 1.5 Å off the site.", "At a charge of −1 the defect can capture a hole from the valence-band top, which frees 5.02 eV. The atoms then move, by 7.4 amu^½ Å in mass-weighted distance, and give 1.17 eV to phonons, so the emission peaks at 3.85 eV. Of that relaxation, 0.36 eV is the correction for the cell's size, mostly for the ions' polarisation beyond it. The motion and its forces are only those within the cell. By the forces that set off that motion, the phonons' mean energy is 37 meV, and so the Huang–Rhys factor is 32. That makes the band 0.49 eV wide at half its height in the cold, and 0.62 eV at 300 K. The two states' parabolas cross 3.2 eV up, which is the classical barrier to capture without light. Any error in HSE06's gap passes into these energies. This capture is at the level (0/−1), 5.02 eV above the valence-band top and 1.35 eV below the conduction-band bottom. That isn't among the levels above, since the state at a charge of 0 misses being stable by 0.29 eV where it comes nearest. In that state, with one unpaired electron and 63% of the atoms' spin on two La and one Lu, it has 2 Lu at 2.36 to 2.45 Å, 2 La at 2.39 to 2.49 Å and 1 O at 2.84 Å, where O had 2 Lu at 2.23 Å and 2 La at 2.37 to 2.53 Å, and lies 0.5 Å off the site. Stiff modes rule the phonons' mean energy, so the Huang–Rhys factor is a lower bound. In our tests in GaN, this method's emission peaks were 0.15 to 0.9 eV too low.", "Much of the conduction-band bottom lies on La, whose 4f levels r²SCAN misplaces, so the defect's levels are less sure than usual. Not every starting structure settled in the search for a distortion that traps an electron at a charge of +1, so a lower state at a charge of 0 may have been missed.", "These numbers aren't settled, and are only for information. With the Fermi level at the valence-band top, the formation energy came out at 12.30 eV at a charge of −2 and 17.93 eV at −3. Counted from the valence-band top, the runs put the level (−1/−2) at 5.44 eV and the level (−2/−3) at 5.64 eV.", "F₂ and O₂ are taken as no richer than at 1000 K and 1 bar, and all else is at 0 K. With the Fermi level less than 3.75 eV above the valence-band top its energy is below zero, so it would form until it had pushed the Fermi level back.", "Only the nearest neighbours are listed, so longer bonds may be left out. HSE06 often makes so wide a gap too narrow, by a few tenths of an eV or, in the widest, by over 2 eV, so levels may lie further from one edge or both than is given, and one just inside the true gap may be missed. The edges' error also passes into the formation energies of charged states, and of those with a shallow or localised carrier."]}, "run_times": {"this_property": ["Our DFT code, r²SCAN single point (20 atoms, 36 k-points): 9 s on 4 vCPUs (Intel Xeon 6975P-C).", "Our DFT code, HSE06 single point with band energies (20 atoms, 24 k-points, bands at 1 k-point): 79 s on 16 vCPUs (AMD EPYC).", "Our DFT code, r²SCAN single point with band energies (20 atoms, 64 k-points, bands at 4 k-points): 56 s on 4 vCPUs (Intel Xeon).", "Our DFT code, r²SCAN DFPT Γ-point phonons, permittivity and Born charges with their ground state (20 atoms, 36 k-points, further k-points of its own for the field's response): 2.8 min on 4 vCPUs (Intel Xeon 6975P-C).", "pydefect, finite-size charge corrections, 30 runs: 2 to 6 s each on 4 vCPUs, summing to 90 s.", "Its runs, timed or not, include those on the perfect crystal, and any on an element, but not those behind its hull of competing phases."]}}